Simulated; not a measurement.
{"formula": "Y2Mg3Cu2", "space_group": "C2/m", "property": "plasma frequency and Fermi velocity", "method": {"name": "r²SCAN", "program": "The DFT code and BoltzTraP2 26.3.1", "known_error": "In our tests on 28 metals, its plasma frequencies missed the measured ones by 13% in the median and were mostly too high, most of all in the magnets Fe and FeSn, at 1.7 and 2.6 times the measured."}, "notes": ["BoltzTraP2 interpolated the bands from 2973 irreducible k-points. The sums over the Fermi surface are at 300 K, without spin–orbit coupling. The plasma frequency is Drude's, unscreened. All electrons are taken to have one mean free path λ, which isn't calculated. Correlations that make electrons heavier are left out."], "values": {"plasma_frequency_eV": 4.38, "rms_fermi_velocity_1e5_m_per_s": 4.99, "resistivity_times_mean_free_path_1e-16_ohm_m2": 13.9, "lowest_plasma_frequency_eV": 3.82, "highest_plasma_frequency_eV": 5.07, "resistivity_times_mean_free_path_along_best_axis_1e-16_ohm_m2": 11.0, "resistivity_times_mean_free_path_along_worst_axis_1e-16_ohm_m2": 17.5}, "structure": {"cell": {"a": 10.234, "b": 4.083, "c": 7.367, "beta": 96.68}, "sites": [["Y", "4i", 0.3717, 0, 0.6401], ["Mg", "2a", 0, 0, 0], ["Mg", "4i", 0.3176, 0, 0.1422], ["Cu", "4i", 0.0804, 0, 0.6407]], "relaxed_in": "r²SCAN", "starting_structure": "a calculated one from the Alexandria database"}, "ground_state": {"method": "r²SCAN", "program": "dft", "energy_above_hull_meV_per_atom": 21, "magnetic_order": "none"}, "notes_on_the_results": {"notes": ["The plasma frequency is 5.07 eV along b, 4.15 at 4° from [10−1] and 3.82 at 22° from [101], with a root mean square of 4.38. On their own k-mesh, these sums have 0.64 states per eV and atom at the Fermi level.", "The resistivity times λ is 11.0 × 10⁻¹⁶ Ω m² along b, 15.0 at 4° from [10−1] and 17.5 at 14° from [101], with a harmonic mean of 13.9."]}, "run_times": {"this_property": ["r²SCAN single point with band energies, 8 runs (7 atoms, 300 k-points): from 9 s (bands at 148 k-points) to 27 s (bands at 1,486 k-points) on 16 vCPUs (AMD EPYC), summing to 2.1 min.", "BoltzTraP2, band interpolation and Boltzmann transport, 4 runs (7 atoms, 6 bands): from 6 s (148 irreducible k-points) to 41 s (2,973 irreducible k-points) on 4 vCPUs (Intel Xeon), summing to 66 s.", "Together these used 38 vCPU-minutes."]}}